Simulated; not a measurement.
{"formula": "Sr3GeN", "space_group": "Pm-3m", "property": "Bader charges", "method": {"name": "r²SCAN+rVV10, with Bader's analysis of the density", "program": "our DFT code", "known_error": "In our tests on over 100 crystals, our DFT code's and VASP's mean charges of an element differed by 0.01 e in the median, and by about 0.3 e at most, in perchlorates, where our DFT code's match a calculation with all the electrons."}, "notes": ["A Bader charge is not an oxidation state: in a salt it's usually smaller, and in an alloy it also counts how the atoms share the space.", "Our own script averages the atoms' charges, and gives any maximum of the density on a bond between two like atoms of a non-metal or metalloid to those atoms.", "Electrons between the atoms, as in an electride, count as an atom's unless the density has a maximum there."], "caution": "The crystal's structure or ground state is in some doubt; see the notes after the results.", "values": {"mean_charges_e": {"Sr": 1.34, "Ge": -2.05, "N": -1.97}, "mean_basin_volumes_Å3": {"Sr": 20.7, "Ge": 52.6, "N": 20.1}}, "structure": {"cell": {"a": 5.128}, "sites": [["Sr", "3c", 0, 0.5, 0.5], ["Ge", "1a", 0, 0, 0], ["N", "1b", 0.5, 0.5, 0.5]], "relaxed_in": "r²SCAN+rVV10", "starting_structure": "a calculated one from the Alexandria database"}, "ground_state": {"method": "r²SCAN+rVV10", "program": "our DFT code", "energy_above_hull_meV_per_atom": 48, "magnetic_order": "ferromagnetic"}, "notes_on_the_results": {"notes": ["The remaining notes are on the crystal's structure and ground state.", "DFT often gives a metal weak moments that the real one lacks, so this one's may not be real."]}, "run_times": {"this_property": ["Our DFT code, r²SCAN+rVV10 single point with Bader charges (5 atoms, 864 k-points, spin-polarised): 28 s on 4 vCPUs (AMD EPYC)."]}}